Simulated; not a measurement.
{"material": "amorphous B₂O₃ on Si", "family": "amorphous insulators on silicon, germanium and other cubic channels", "design": {"channel": "Si", "host": "B", "guest": null, "share": 0.1, "nitrogen": 0}, "what": "one periodic stack of amorphous B₂O₃ and Si(001), with two interfaces", "formula": "B58O103Si88", "method": "A stack is periodic, with two abrupt interfaces on Si(001), and has no native oxide, interlayer, hydrogen or fixed charge. The insulator has just enough extra anions to take the electrons of the faces' cut bonds. The insulator was melted and quenched between the faces by the learned potential PET-MAD, with every mass set to 25 u, under restraints that keep the channel whole, its back bonds free of anions, the anions apart and the film unpolarised. Then r²SCAN relaxed it for up to about eight steps at one k-point, with the channel's inner planes held, and lined up the two sides by the potentials at their atoms. The insulator's edges are medians over 6 cells of the glass alone, which PET-MAD quenched and r²SCAN relaxed. They are from PBE0 with 1/ε∞ of exact exchange, in one snapshot of PET-MAD's zero-point and 300 K vibrations. The channel's edges are HSE06's at r²SCAN's lattice, with the valence edge raised as spin–orbit coupling raises r²SCAN's. The code is our DFT code, but for the channel's lattice and spin–orbit shift and the glass's ε∞, which are VASP's.", "check_against_measurements": {"summary": "This method failed its check, against internal photoemission from one group on 12 channels and photoemission from seven groups on silicon. Between channels, a change in the insulator's conduction edge over the channel's valence edge was 0.68 eV off (root mean square), where 0.5 was allowed and predicting no change gives 0.70. A change of insulator was 0.69 eV off for electrons, against 0.64, and 0.87 for holes, against 0.92. Without silica, both were about twice as far off as predicting no change. Against internal photoemission, the conduction edges of insulators other than silica lay 0.5 eV too low on silicon, on average, and 0.5 eV too high on germanium. Barriers for holes were 0.7 eV too high on average, and Al₂O₃'s and HfO₂'s on silicon 0.9 to 2.3 eV too high. Nine of the alloy channels weren't compared, SiGe among them. The channel's gap, which the barrier for electrons subtracts, is unchecked, as are the density, the permittivity and the bonds.", "properties": {}}, "caveats": ["The potential feels no long-range field, and it sets where the ions near the interface end up, and so the interface's dipole. Melting eight pairs again in r²SCAN moved their mean barriers by up to 0.7 eV, and the standard errors leave that out.", "A stack has a gap if r²SCAN gives it over 0.3 eV at its one k-point. The others are averaged in, and the mean is unsound if they are the majority.", "By our own rule, a cell is partly crystallised if its cations' strongest Bragg peak is over half a perfect crystal's. Glassy ones have 0.15 to 0.4 of it, and some lie between.", "The hybrid's gaps of these glasses can miss those of real films by about 2 eV either way. Silica's is 9.9 eV against a measured 8.9 (Afanas'ev and Stesmans, 2000)."], "this_stack": {"electron_barrier_ev": 4.254, "hole_barrier_ev": 5.013, "r2scan_gap_at_one_k_point_ev": 1.238}, "mean_of_all_stacks": {"electron_barrier_ev": 3.426, "hole_barrier_ev": 5.84, "percent_with_a_gap": 100.0}, "partly_crystallised": false, "strongest_bragg_peak_of_the_cations": 0.134, "mean_atom_of_the_channel_faces": {"bonds_to_insulator_anions": 2.0, "bonds_to_insulator_cations": 0.0, "bonds_along_the_face": 0.0, "share_with_under_four_bonds": 0.0}, "largest_force_left_ev_angstrom": 0.14, "quench_ps": 13.8, "structure_from_learned_potential": {"lattice_angstrom": [[10.88, 0.0, 0.0], [0.0, 10.88, 0.0], [0.0, 0.0, 36.547]], "sites_fractional": [["Si", 0.9596, 0.9681, 0.3691], ["Si", 0.2731, 0.2786, 0.376], ["Si", 0.0111, 0.5136, 0.3665], ["Si", 0.2158, 0.7191, 0.3766], ["Si", 0.5269, 0.0153, 0.3725], ["Si", 0.7456, 0.2088, 0.3719], ["Si", 0.4844, 0.482, 0.3759], ["Si", 0.7668, 0.7569, 0.3632], ["Si", 0.1289, 0.3697, 0.3351], ["Si", 0.3749, 0.1256, 0.3394], ["Si", 0.124, 0.8717, 0.3384], ["Si", 0.372, 0.6229, 0.3388], ["Si", 0.633, 0.3714, 0.3404], ["Si", 0.8714, 0.1126, 0.3297], ["Si", 0.6206, 0.8735, 0.3326], ["Si", 0.8803, 0.6229, 0.3283], ["Si", 0.0009, 0.2477, 0.2977], ["Si", 0.2497, 0.0006, 0.3008], ["Si", 0.0064, 0.7549, 0.2962], ["Si", 0.2505, 0.5001, 0.2983], ["Si", 0.5019, 0.2504, 0.3005], ["Si", 0.7433, 0.9943, 0.2946], ["Si", 0.493, 0.7455, 0.2986], ["Si", 0.7458, 0.494, 0.2979], ["Si", 0.125, 0.125, 0.2605], ["Si", 0.375, 0.375, 0.2605], ["Si", 0.125, 0.625, 0.2605], ["Si", 0.375, 0.875, 0.2605], ["Si", 0.625, 0.125, 0.2605], ["Si", 0.875, 0.375, 0.2605], ["Si", 0.625, 0.625, 0.2605], ["Si", 0.875, 0.875, 0.2605], ["Si", 0.0, 0.0, 0.2233], ["Si", 0.25, 0.25, 0.2233], ["Si", 0.0, 0.5, 0.2233], ["Si", 0.25, 0.75, 0.2233], ["Si", 0.5, 0.0, 0.2233], ["Si", 0.75, 0.25, 0.2233], ["Si", 0.5, 0.5, 0.2233], ["Si", 0.75, 0.75, 0.2233], ["Si", 0.125, 0.375, 0.1861], ["Si", 0.375, 0.125, 0.1861], ["Si", 0.125, 0.875, 0.1861], ["Si", 0.375, 0.625, 0.1861], ["Si", 0.625, 0.375, 0.1861], ["Si", 0.875, 0.125, 0.1861], ["Si", 0.625, 0.875, 0.1861], ["Si", 0.875, 0.625, 0.1861], ["Si", 0.0, 0.25, 0.1488], ["Si", 0.25, 0.0, 0.1488], ["Si", 0.0, 0.75, 0.1488], ["Si", 0.25, 0.5, 0.1488], ["Si", 0.5, 0.25, 0.1488], ["Si", 0.75, 0.0, 0.1488], ["Si", 0.5, 0.75, 0.1488], ["Si", 0.75, 0.5, 0.1488], ["Si", 0.125, 0.125, 0.1116], ["Si", 0.375, 0.375, 0.1116], ["Si", 0.125, 0.625, 0.1116], ["Si", 0.375, 0.875, 0.1116], ["Si", 0.625, 0.125, 0.1116], ["Si", 0.875, 0.375, 0.1116], ["Si", 0.625, 0.625, 0.1116], ["Si", 0.875, 0.875, 0.1116], ["Si", 0.9995, 0.0049, 0.0753], ["Si", 0.2486, 0.2483, 0.073], ["Si", 0.0074, 0.4959, 0.0741], ["Si", 0.2503, 0.7471, 0.0758], ["Si", 0.5031, 0.9995, 0.0744], ["Si", 0.7458, 0.2513, 0.0747], ["Si", 0.5033, 0.4999, 0.0739], ["Si", 0.7514, 0.7455, 0.0734], ["Si", 0.1239, 0.3712, 0.0336], ["Si", 0.3808, 0.1251, 0.0371], ["Si", 0.1311, 0.8793, 0.041], ["Si", 0.3734, 0.6244, 0.0383], ["Si", 0.629, 0.3758, 0.0354], ["Si", 0.8707, 0.1286, 0.0384], ["Si", 0.6225, 0.871, 0.0366], ["Si", 0.8868, 0.6207, 0.0373], ["Si", 0.9749, 0.2611, 0.9981], ["Si", 0.2766, 0.9751, 0.0031], ["Si", 0.9848, 0.7819, 0.0051], ["Si", 0.2713, 0.4847, 0.9996], ["Si", 0.4774, 0.2741, 0.9997], ["Si", 0.7676, 0.9818, 0.0029], ["Si", 0.4776, 0.764, 0.0006], ["Si", 0.7831, 0.4778, 0.0008], ["O", 0.4515, 0.8164, 0.741], ["O", 0.1193, 0.3147, 0.4708], ["O", 0.7185, 0.5702, 0.9707], ["O", 0.9684, 0.1674, 0.4576], ["O", 0.7432, 0.6973, 0.8243], ["B", 0.4643, 0.6364, 0.874], ["O", 0.3855, 0.6435, 0.7758], ["O", 0.8711, 0.8752, 0.9968], ["B", 0.9445, 0.7201, 0.4542], ["O", 0.389, 0.9548, 0.8083], ["O", 0.6999, 0.6646, 0.3922], ["O", 0.2407, 0.8378, 0.7244], ["O", 0.75, 0.0122, 0.8983], ["B", 0.7205, 0.4081, 0.6254], ["B", 0.1596, 0.196, 0.7966], ["B", 0.5248, 0.3411, 0.7833], ["O", 0.9431, 0.1322, 0.6572], ["B", 0.3606, 0.2846, 0.5001], ["O", 0.5765, 0.1752, 0.6548], ["B", 0.8477, 0.2834, 0.8756], ["O", 0.8342, 0.4498, 0.6148], ["O", 0.4899, 0.9527, 0.4115], ["B", 0.2075, 0.6252, 0.9326], ["O", 0.4124, 0.5371, 0.8917], ["B", 0.4556, 0.9982, 0.9152], ["O", 0.5094, 0.4656, 0.7826], ["B", 0.7194, 0.7889, 0.4552], ["O", 0.3774, 0.8715, 0.9891], ["O", 0.7864, 0.4398, 0.4477], ["O", 0.7321, 0.0335, 0.9627], ["O", 0.7981, 0.3749, 0.7988], ["B", 0.3434, 0.0912, 0.6969], ["B", 0.3978, 0.5239, 0.7853], ["O", 0.4034, 0.6166, 0.5172], ["O", 0.3196, 0.2339, 0.4678], ["O", 0.534, 0.546, 0.4142], ["O", 0.0835, 0.1127, 0.7807], ["O", 0.5311, 0.6841, 0.9653], ["B", 0.4254, 0.4951, 0.5235], ["B", 0.011, 0.503, 0.7532], ["O", 0.6966, 0.3443, 0.4984], ["B", 0.6008, 0.5818, 0.9575], ["O", 0.4622, 0.2669, 0.7595], ["O", 0.7148, 0.1386, 0.5176], ["O", 0.6469, 0.6826, 0.4539], ["O", 0.3948, 0.8121, 0.4906], ["B", 0.158, 0.8305, 0.6963], ["O", 0.2324, 0.5483, 0.9614], ["B", 0.1817, 0.4302, 0.7919], ["B", 0.4674, 0.2602, 0.7226], ["B", 0.0843, 0.0612, 0.9576], ["O", 0.8931, 0.181, 0.8928], ["O", 0.3737, 0.2115, 0.7027], ["B", 0.6893, 0.0266, 0.5286], ["B", 0.5837, 0.3986, 0.5704], ["O", 0.881, 0.1968, 0.7723], ["O", 0.8314, 0.2092, 0.409], ["O", 0.5667, 0.9553, 0.9276], ["O", 0.2701, 0.7324, 0.9278], ["B", 0.3431, 0.6992, 0.4959], ["O", 0.5187, 0.217, 0.9603], ["O", 0.2818, 0.0623, 0.6658], ["O", 0.0472, 0.7672, 0.9646], ["O", 0.9834, 0.0449, 0.4065], ["O", 0.0581, 0.7736, 0.453], ["O", 0.4387, 0.3322, 0.9089], ["B", 0.0328, 0.8443, 0.9347], ["O", 0.0445, 0.7829, 0.7022], ["B", 0.617, 0.2789, 0.6722], ["O", 0.3025, 0.4522, 0.7984], ["O", 0.5382, 0.992, 0.6232], ["O", 0.0557, 0.449, 0.5948], ["B", 0.4259, 0.0055, 0.6066], ["B", 0.9869, 0.7175, 0.729], ["O", 0.5559, 0.622, 0.8497], ["B", 0.4698, 0.4519, 0.9127], ["O", 0.8432, 0.7907, 0.461], ["O", 0.6335, 0.2882, 0.558], ["O", 0.9124, 0.9982, 0.8576], ["O", 0.6672, 0.9209, 0.5374], ["O", 0.9454, 0.3959, 0.7519], ["O", 0.1253, 0.9245, 0.841], ["O", 0.709, 0.35, 0.6577], ["O", 0.3843, 0.0051, 0.7211], ["O", 0.9903, 0.5917, 0.728], ["O", 0.7484, 0.2643, 0.8534], ["O", 0.9153, 0.3449, 0.4917], ["B", 0.7995, 0.3741, 0.4792], ["O", 0.025, 0.1698, 0.9654], ["B", 0.7151, 0.3114, 0.8201], ["B", 0.3565, 0.8849, 0.7289], ["B", 0.8638, 0.8775, 0.7671], ["O", 0.6647, 0.8992, 0.4479], ["O", 0.5594, 0.4851, 0.9375], ["B", 0.6184, 0.0767, 0.6357], ["O", 0.7384, 0.523, 0.8638], ["O", 0.9371, 0.5976, 0.4469], ["O", 0.8639, 0.8569, 0.3809], ["O", 0.8774, 0.3702, 0.9844], ["O", 0.5689, 0.3103, 0.7051], ["O", 0.3749, 0.409, 0.5007], ["B", 0.3256, 0.047, 0.8096], ["B", 0.0208, 0.6628, 0.896], ["O", 0.3795, 0.3797, 0.3872], ["O", 0.13, 0.3171, 0.7994], ["O", 0.5995, 0.2879, 0.8087], ["O", 0.0131, 0.7891, 0.9021], ["B", 0.8838, 0.4987, 0.4314], ["O", 0.1088, 0.5186, 0.7767], ["B", 0.68, 0.6166, 0.8454], ["O", 0.6302, 0.1192, 0.3827], ["O", 0.2451, 0.7579, 0.4189], ["B", 0.95, 0.4453, 0.6056], ["O", 0.3732, 0.3783, 0.9902], ["O", 0.4919, 0.9955, 0.4747], ["B", 0.1778, 0.7342, 0.4504], ["O", 0.2014, 0.0422, 0.97], ["O", 0.3568, 0.923, 0.9128], ["B", 0.6932, 0.7647, 0.7958], ["O", 0.9283, 0.4525, 0.3993], ["O", 0.2007, 0.2428, 0.4137], ["B", 0.6811, 0.2587, 0.5252], ["B", 0.415, 0.9325, 0.4979], ["B", 0.8455, 0.0969, 0.6449], ["O", 0.9115, 0.7687, 0.7545], ["O", 0.9233, 0.9859, 0.7623], ["B", 0.6251, 0.6299, 0.4208], ["B", 0.8795, 0.3229, 0.7745], ["B", 0.9256, 0.1403, 0.4237], ["O", 0.36, 0.9922, 0.5261], ["O", 0.9022, 0.3947, 0.882], ["O", 0.7426, 0.0554, 0.6304], ["O", 0.9292, 0.6126, 0.8761], ["O", 0.4162, 0.0944, 0.5803], ["O", 0.2326, 0.675, 0.4791], ["B", 0.6828, 0.0033, 0.9295], ["O", 0.3887, 0.2147, 0.5296], ["O", 0.5018, 0.4676, 0.552], ["B", 0.349, 0.7995, 0.9067], ["O", 0.5893, 0.7204, 0.7806], ["O", 0.7536, 0.8694, 0.7849], ["O", 0.6212, 0.4358, 0.6042], ["B", 0.3862, 0.099, 0.5445], ["O", 0.4387, 0.1202, 0.9072], ["B", 0.467, 0.2241, 0.9256], ["B", 0.0229, 0.9586, 0.85], ["B", 0.859, 0.5095, 0.8733], ["B", 0.2655, 0.9511, 0.6484], ["B", 0.4749, 0.7285, 0.7662], ["B", 0.2135, 0.2636, 0.4506], ["B", 0.8522, 0.0654, 0.8842], ["B", 0.0007, 0.2765, 0.4734], ["O", 0.3292, 0.9328, 0.6165], ["O", 0.0272, 0.9713, 0.9371], ["O", 0.1121, 0.6112, 0.3824], ["O", 0.2698, 0.1544, 0.8107], ["O", 0.1892, 0.8628, 0.6612], ["O", 0.1121, 0.5923, 0.9103], ["B", 0.548, 0.9458, 0.4448], ["O", 0.4227, 0.7516, 0.8803], ["B", 0.9614, 0.1007, 0.7714]]}, "structure_after_r2scan": {"lattice_angstrom": [[10.88, 0.0, 0.0], [0.0, 10.88, 0.0], [0.0, 0.0, 36.547]], "sites_fractional": [["Si", 0.9577, 0.9739, 0.3691], ["Si", 0.2776, 0.2827, 0.3745], ["Si", 0.017, 0.5153, 0.365], ["Si", 0.2158, 0.7248, 0.3748], ["Si", 0.5279, 0.0191, 0.3716], ["Si", 0.7433, 0.2138, 0.3708], ["Si", 0.4852, 0.4881, 0.375], ["Si", 0.7702, 0.7597, 0.3628], ["Si", 0.1311, 0.3699, 0.3341], ["Si", 0.3766, 0.1278, 0.3388], ["Si", 0.1227, 0.8774, 0.3382], ["Si", 0.3733, 0.6282, 0.3383], ["Si", 0.6334, 0.3764, 0.3403], ["Si", 0.8705, 0.1165, 0.3294], ["Si", 0.6221, 0.875, 0.3328], ["Si", 0.883, 0.6253, 0.3282], ["Si", 0.0017, 0.2485, 0.2972], ["Si", 0.2506, 0.0024, 0.3001], ["Si", 0.0077, 0.7574, 0.2959], ["Si", 0.2524, 0.5025, 0.298], ["Si", 0.5039, 0.2527, 0.3], ["Si", 0.7443, 0.9953, 0.2945], ["Si", 0.4955, 0.7475, 0.2981], ["Si", 0.7478, 0.4964, 0.2976], ["Si", 0.125, 0.125, 0.2605], ["Si", 0.375, 0.375, 0.2605], ["Si", 0.125, 0.625, 0.2605], ["Si", 0.375, 0.875, 0.2605], ["Si", 0.625, 0.125, 0.2605], ["Si", 0.875, 0.375, 0.2605], ["Si", 0.625, 0.625, 0.2605], ["Si", 0.875, 0.875, 0.2605], ["Si", 0.0, 0.0, 0.2233], ["Si", 0.25, 0.25, 0.2233], ["Si", 0.0, 0.5, 0.2233], ["Si", 0.25, 0.75, 0.2233], ["Si", 0.5, 0.0, 0.2233], ["Si", 0.75, 0.25, 0.2233], ["Si", 0.5, 0.5, 0.2233], ["Si", 0.75, 0.75, 0.2233], ["Si", 0.125, 0.375, 0.1861], ["Si", 0.375, 0.125, 0.1861], ["Si", 0.125, 0.875, 0.1861], ["Si", 0.375, 0.625, 0.1861], ["Si", 0.625, 0.375, 0.1861], ["Si", 0.875, 0.125, 0.1861], ["Si", 0.625, 0.875, 0.1861], ["Si", 0.875, 0.625, 0.1861], ["Si", 0.0, 0.25, 0.1488], ["Si", 0.25, 0.0, 0.1488], ["Si", 0.0, 0.75, 0.1488], ["Si", 0.25, 0.5, 0.1488], ["Si", 0.5, 0.25, 0.1488], ["Si", 0.75, 0.0, 0.1488], ["Si", 0.5, 0.75, 0.1488], ["Si", 0.75, 0.5, 0.1488], ["Si", 0.125, 0.125, 0.1116], ["Si", 0.375, 0.375, 0.1116], ["Si", 0.125, 0.625, 0.1116], ["Si", 0.375, 0.875, 0.1116], ["Si", 0.625, 0.125, 0.1116], ["Si", 0.875, 0.375, 0.1116], ["Si", 0.625, 0.625, 0.1116], ["Si", 0.875, 0.875, 0.1116], ["Si", 0.9987, 0.0052, 0.0753], ["Si", 0.2483, 0.2489, 0.0733], ["Si", 0.0056, 0.4972, 0.0743], ["Si", 0.2489, 0.7481, 0.0758], ["Si", 0.5024, 0.0003, 0.0748], ["Si", 0.7455, 0.2515, 0.0748], ["Si", 0.502, 0.5005, 0.0738], ["Si", 0.7513, 0.7456, 0.0736], ["Si", 0.1215, 0.3711, 0.0343], ["Si", 0.381, 0.1261, 0.0372], ["Si", 0.1277, 0.8788, 0.0406], ["Si", 0.3709, 0.6245, 0.0381], ["Si", 0.6272, 0.3757, 0.0353], ["Si", 0.869, 0.1276, 0.0383], ["Si", 0.6205, 0.8704, 0.0375], ["Si", 0.8853, 0.6219, 0.0369], ["Si", 0.9723, 0.2624, 0.9988], ["Si", 0.2748, 0.977, 0.0042], ["Si", 0.9817, 0.7829, 0.004], ["Si", 0.2672, 0.4841, 0.0002], ["Si", 0.4751, 0.2763, 0.9993], ["Si", 0.7642, 0.98, 0.0036], ["Si", 0.4751, 0.7659, 0.0014], ["Si", 0.7809, 0.4783, 0.001], ["O", 0.4236, 0.7915, 0.7366], ["O", 0.1275, 0.3323, 0.4684], ["O", 0.7165, 0.5684, 0.9703], ["O", 0.9737, 0.1887, 0.4548], ["O", 0.7286, 0.6972, 0.8108], ["B", 0.4898, 0.6531, 0.8763], ["O", 0.3425, 0.625, 0.7714], ["O", 0.8678, 0.8755, 0.9951], ["B", 0.9408, 0.7458, 0.4505], ["O", 0.3128, 0.9307, 0.7967], ["O", 0.7051, 0.6679, 0.3922], ["O", 0.2202, 0.8456, 0.7187], ["O", 0.7044, 0.0701, 0.901], ["B", 0.6877, 0.4286, 0.6279], ["B", 0.1083, 0.1818, 0.778], ["B", 0.5235, 0.3541, 0.7903], ["O", 0.9151, 0.0826, 0.6658], ["B", 0.3709, 0.3115, 0.4975], ["O", 0.5786, 0.1945, 0.6551], ["B", 0.8703, 0.3008, 0.8674], ["O", 0.7984, 0.4647, 0.6126], ["O", 0.4867, 0.961, 0.4111], ["B", 0.208, 0.6221, 0.9329], ["O", 0.4365, 0.5419, 0.8849], ["B", 0.4311, 0.0079, 0.9177], ["O", 0.47, 0.4663, 0.7943], ["B", 0.7134, 0.806, 0.4543], ["O", 0.3736, 0.8721, 0.9895], ["O", 0.7923, 0.4774, 0.4472], ["O", 0.7233, 0.0334, 0.964], ["O", 0.8055, 0.3785, 0.7782], ["B", 0.3429, 0.0919, 0.6996], ["B", 0.3558, 0.508, 0.7838], ["O", 0.4003, 0.6446, 0.5158], ["O", 0.3291, 0.2568, 0.466], ["O", 0.5335, 0.5554, 0.4132], ["O", 0.0243, 0.0945, 0.7688], ["O", 0.5324, 0.6896, 0.966], ["B", 0.4227, 0.5233, 0.5219], ["B", 0.9887, 0.511, 0.7316], ["O", 0.7113, 0.3951, 0.5009], ["B", 0.5985, 0.5851, 0.9578], ["O", 0.4741, 0.2682, 0.7672], ["O", 0.7191, 0.185, 0.5167], ["O", 0.6378, 0.7026, 0.4519], ["O", 0.3842, 0.8419, 0.4909], ["B", 0.1334, 0.8568, 0.6919], ["O", 0.2225, 0.5423, 0.9615], ["B", 0.1442, 0.4146, 0.7725], ["B", 0.4774, 0.2535, 0.7305], ["B", 0.0855, 0.0665, 0.9585], ["O", 0.8725, 0.2101, 0.8934], ["O", 0.3815, 0.2031, 0.712], ["B", 0.6858, 0.0808, 0.5318], ["B", 0.5662, 0.4261, 0.5718], ["O", 0.8562, 0.2058, 0.7419], ["O", 0.8281, 0.2208, 0.4082], ["O", 0.5419, 0.9728, 0.9325], ["O", 0.2813, 0.7223, 0.9292], ["B", 0.3376, 0.7266, 0.4949], ["O", 0.5136, 0.2261, 0.9586], ["O", 0.2628, 0.0889, 0.6713], ["O", 0.0425, 0.7673, 0.963], ["O", 0.9778, 0.0529, 0.4066], ["O", 0.0538, 0.7989, 0.4536], ["O", 0.4341, 0.3399, 0.9066], ["B", 0.0389, 0.8496, 0.9341], ["O", 0.0159, 0.8229, 0.6987], ["B", 0.6121, 0.2916, 0.6765], ["O", 0.2599, 0.4262, 0.7862], ["O", 0.4965, 0.0147, 0.6291], ["O", 0.026, 0.4257, 0.619], ["B", 0.3993, 0.0466, 0.607], ["B", 0.9509, 0.7385, 0.718], ["O", 0.6048, 0.6612, 0.8629], ["B", 0.4738, 0.458, 0.9101], ["O", 0.8367, 0.805, 0.4615], ["O", 0.6329, 0.3289, 0.5577], ["O", 0.881, 0.0059, 0.87], ["O", 0.6541, 0.9835, 0.5451], ["O", 0.9206, 0.4081, 0.7247], ["O", 0.0992, 0.0227, 0.8465], ["O", 0.6852, 0.3818, 0.6622], ["O", 0.39, 0.9878, 0.7152], ["O", 0.969, 0.616, 0.7126], ["O", 0.8147, 0.2732, 0.8352], ["O", 0.9244, 0.3709, 0.4876], ["B", 0.8095, 0.4109, 0.4782], ["O", 0.0235, 0.1745, 0.9653], ["B", 0.7478, 0.3288, 0.8079], ["B", 0.3418, 0.8747, 0.7237], ["B", 0.8016, 0.877, 0.7533], ["O", 0.6612, 0.9181, 0.4491], ["O", 0.5511, 0.4906, 0.938], ["B", 0.5907, 0.0763, 0.6443], ["O", 0.7683, 0.5278, 0.8495], ["O", 0.9398, 0.6328, 0.4343], ["O", 0.8642, 0.8611, 0.3813], ["O", 0.8751, 0.3709, 0.9845], ["O", 0.5767, 0.3021, 0.7119], ["O", 0.3823, 0.4366, 0.4975], ["B", 0.2625, 0.0308, 0.7952], ["B", 0.0325, 0.6741, 0.8933], ["O", 0.3818, 0.3847, 0.3867], ["O", 0.0821, 0.3038, 0.7753], ["O", 0.6241, 0.327, 0.811], ["O", 0.0334, 0.8, 0.9], ["B", 0.8881, 0.5233, 0.427], ["O", 0.0861, 0.5103, 0.7559], ["B", 0.6986, 0.6291, 0.8405], ["O", 0.6306, 0.1225, 0.3827], ["O", 0.2369, 0.7721, 0.417], ["B", 0.916, 0.4432, 0.6178], ["O", 0.3694, 0.379, 0.9902], ["O", 0.4889, 0.0192, 0.4735], ["B", 0.1722, 0.7563, 0.4492], ["O", 0.2026, 0.05, 0.9714], ["O", 0.34, 0.9238, 0.9131], ["B", 0.6478, 0.7617, 0.789], ["O", 0.9358, 0.456, 0.3989], ["O", 0.2062, 0.2476, 0.4126], ["B", 0.687, 0.3054, 0.5254], ["B", 0.4107, 0.9615, 0.4972], ["B", 0.8114, 0.0497, 0.6583], ["O", 0.8555, 0.7723, 0.7402], ["O", 0.8477, 0.9916, 0.7487], ["B", 0.624, 0.6403, 0.4198], ["B", 0.8664, 0.3294, 0.7488], ["B", 0.9246, 0.1538, 0.4224], ["O", 0.3606, 0.0243, 0.5257], ["O", 0.9259, 0.4108, 0.8753], ["O", 0.7002, 0.0129, 0.6497], ["O", 0.9403, 0.632, 0.8716], ["O", 0.4183, 0.1282, 0.5794], ["O", 0.2287, 0.6997, 0.4781], ["B", 0.6552, 0.0266, 0.9328], ["O", 0.4037, 0.2447, 0.5273], ["O", 0.4871, 0.4966, 0.553], ["B", 0.349, 0.7998, 0.9078], ["O", 0.5303, 0.7186, 0.7883], ["O", 0.6901, 0.8619, 0.7704], ["O", 0.5834, 0.4479, 0.6083], ["B", 0.3924, 0.1308, 0.5431], ["O", 0.4075, 0.1286, 0.9098], ["B", 0.4528, 0.233, 0.9253], ["B", 0.9953, 0.0125, 0.8585], ["B", 0.8815, 0.5231, 0.8652], ["B", 0.2361, 0.9927, 0.6479], ["B", 0.4305, 0.7148, 0.7658], ["B", 0.2212, 0.2787, 0.4487], ["B", 0.8186, 0.0978, 0.8888], ["B", 0.0072, 0.2984, 0.4697], ["O", 0.2869, 0.9963, 0.6136], ["O", 0.0309, 0.9751, 0.9383], ["O", 0.1208, 0.61, 0.3806], ["O", 0.2231, 0.1435, 0.7894], ["O", 0.1617, 0.8989, 0.6575], ["O", 0.1162, 0.5965, 0.9083], ["B", 0.5448, 0.9633, 0.4444], ["O", 0.4297, 0.7608, 0.8819], ["B", 0.9092, 0.0989, 0.7527]]}, "definitions": "The barrier for holes is the channel's valence edge less the insulator's, and that for electrons is the insulator's conduction edge less the channel's. By our own rule, the glass's valence edge passes over one filled level for every 20 anions, which in oxides usually puts it 0.2 to 0.7 eV under the highest, and with nitrogen can put it further. Its conduction edge passes over up to as many empty levels that are spread over fewer than ten atoms.", "run_times": ["r²SCAN and HSE06 on the channel's crystal in our DFT code (8 atoms): 26 s on 16 vCPUs (Intel Xeon).", "melt, quench and vibrations of the glass with PET-MAD, 6 runs (130 atoms): 1,594 to 1,760 s each on 4 vCPUs (Intel Xeon).", "r²SCAN relaxation of the glass in our DFT code, 6 runs (130 atoms): 505 to 1,236 s each on 16 vCPUs (AMD EPYC, Intel Xeon).", "levels of the glass in our DFT code, once with HSE06 and twice with dielectric-dependent PBE0, 6 runs (130 atoms): 222 to 370 s each on 16 vCPUs (AMD EPYC, Intel Xeon).", "melt and quench of the insulator on the channel with PET-MAD, 10 runs (249 atoms): 623 to 1,571 s each on 16 vCPUs (AMD EPYC, Intel Xeon).", "r²SCAN relaxation of the stack in our DFT code, 10 runs (249 atoms): 131 to 528 s each on 16 vCPUs (AMD EPYC, Intel Xeon)."]}